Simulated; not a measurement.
{"formula": "GaPO3Se", "space_group": "P1", "property": "relaxed structure and formation energy", "method": {"name": "r²SCAN", "program": "dft", "known_error": "On oxides and halides in our tests, it missed measured formation enthalpies by 0.07 eV per atom and volumes by 1% on average. Its competing phases and elements may have used one too. Put on one zero, their energies agreed within 0.13 meV per atom in nine of ten, but about one magnetic run in fifty ended in another state."}, "notes": ["A learned potential took the relaxation's first steps, and DFT finished it. No distortion of lower symmetry was looked for, except any that an order of spins or orbitals brings, so the crystal may be unstable against one.", "The hull is built from a list of measured and predicted phases of these elements, in the same method. Most of those were relaxed by a learned potential and then loosely by DFT, which in a few left the potential's cell as it was.", "A label such as O1 counts that element's sites, in the structure's order.", "Our list of phases has no other structure of this formula, so none was compared.", "The gap in r²SCAN is typically 20 to 30% too narrow, by our tests."], "structure": {"cell": {"a": 4.867, "b": 5.015, "c": 5.562, "alpha": 112.66, "beta": 92.83, "gamma": 117.77}, "sites": [["Ga", "1a", 0, 0, 0], ["P", "1a", 0.7417, 0.4893, 0.2334], ["O", "1a", 0.4077, 0.2662, 0.2543], ["O", "1a", 0.7333, 0.7458, 0.1519], ["O", "1a", 0.8538, 0.2857, 0.0233], ["Se", "1a", 0.1256, 0.7389, 0.6113]], "relaxed_in": "r²SCAN", "before_relaxation": {"source": "a calculated one from the Open Quantum Materials Database", "space_group": "P1", "cell": {"a": 4.785, "b": 5.074, "c": 5.327, "alpha": 111.62, "beta": 92.68, "gamma": 117.41}, "sites": [["Ga", "1a", 0, 0, 0], ["P", "1a", 0.7368, 0.4834, 0.2341], ["O", "1a", 0.4045, 0.2734, 0.2782], ["O", "1a", 0.7104, 0.7271, 0.1386], ["O", "1a", 0.84, 0.2741, 0.0094], ["Se", "1a", 0.1467, 0.7455, 0.6095]]}}, "values": {"formation_energy_eV_per_atom": -1.76, "energy_above_hull_meV_per_atom": 87, "cohesive_energy_eV_per_atom": 4.64, "band_gap_eV": 3.5, "gap_is_direct": false, "least_direct_gap_eV": 3.59, "density_g_per_cm3": 3.55, "volume_Å3_per_atom": 17.73, "magnetic_order": "none", "dimensions_of_bonding": 3, "is_polar": true, "nearest_neighbours_Å": {"P–O": 1.53, "Ga–O": 1.84, "P–Se": 2.21}, "neighbours": {"Ga": "3 O (1 at 1.84, 1 at 1.85 and 1 at 1.88 Å) and 1 Se at 2.34 Å [GaO₃Se tetrahedron, angles 100 to 122°]", "P": "3 O (1 at 1.53 and 2 at 1.54 Å) and 1 Se at 2.21 Å", "O1": "1 P at 1.53 Å and 1 Ga at 1.88 Å (P–O–Ga 130°)", "O2": "1 P at 1.54 Å and 1 Ga at 1.85 Å (P–O–Ga 132°)", "O3": "1 P at 1.54 Å and 1 Ga at 1.84 Å (P–O–Ga 136°)", "Se": "1 P at 2.21 Å and 1 Ga at 2.34 Å (P–Se–Ga 113°)"}, "lowest_mixture_of_other_formulas": [{"formula": "GaP3O9", "space_group": "Cc", "share_of_atoms": 0.722, "formation_energy_eV_per_atom": -2.287, "structure_is_from": "the Materials Project"}, {"formula": "Ga2Se3", "space_group": "Cc", "share_of_atoms": 0.278, "formation_energy_eV_per_atom": -0.704, "structure_is_from": "the Materials Project"}], "energy_above_that_mixture_meV_per_atom": 87}, "notes_on_the_results": {"notes": ["Through its 3 O and 1 Se, Ga shares corners with 4 P. Through its 3 O and 1 Se, P shares corners with 4 Ga.", "The formation energy is relative to α-Ga, black P (measured enthalpies usually start from red P or else from white P, which lies higher), O₂ molecules and trigonal Se.", "No moments survive from a start with parallel spins.", "The band gap is indirect, from the zone-boundary point k = (0.5, 0, −0.5) to Γ. The least direct gap lies at Γ. Here k is in the reciprocal axes of the conventional cell."]}, "run_times": {"relaxation_and_ground_state": ["The learned potential PET-MAD, first guess at the structure, which DFT may not use (6 atoms): 16 s on 4 vCPUs (AMD EPYC).", "r²SCAN single point, 2 runs (6 atoms): 16 s (80 k-points, spin-polarised) and 31 s (432 k-points) on 4 vCPUs (AMD EPYC).", "r²SCAN relaxation (6 atoms, 80 k-points, 7 steps): 22 s on 4 vCPUs (AMD EPYC).", "r²SCAN single point with band energies, 3 runs (6 atoms, 80 k-points): from 10 s (bands at 29 k-points) to 29 s (bands at 301 k-points) on 4 vCPUs (AMD EPYC), summing to 54 s.", "Together these used 9.3 vCPU-minutes."]}}